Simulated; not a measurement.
{"formula": "Au7Sb", "space_group": "C2/m", "property": "orbital make-up of the electronic states", "method": {"name": "r²SCAN, with Löwdin's projections of the states", "program": "our DFT code", "known_error": "In our tests on 61 crystals, our DFT code and VASP agreed within 0.05 eV on a centre and 1 point on a share nine times in ten, but another choice of orbitals often changes a share by 10 to 60% of itself, and typically moves a centre by 0.1 eV, or by 0.3 for an early metal's d and 0.7 for a metal's p."}, "notes": ["Our DFT code projects the states on free atoms' orbitals, made orthogonal by Löwdin's method, and our own script averages over energy, so counts and shares are approximate.", "A shell's centre is the mean energy of the middle 80% of its filled states, over all its element's atoms, and its marks are the means around their 10% and 90% points. Its count includes its share of the bonds, so a formally empty shell has one too.", "Energies are from the Fermi level, and states are counted down to −12 eV, or −17 for Sb 5s and Sb 5p. A shell may have gaps between its marks, so its centre is a mean and needn't be a level. Weight in a distant band can pull a mark far out, and the centre too.", "Densities of states are of both spins, and are converged to about 5%, except beside narrow peaks and in dips. Those at the Fermi level are averaged over about 0.1 eV, so beside a steep edge they take in its tail.", "These states are calculated without spin–orbit coupling, which would split Au 5d and Sb 5p."], "caution": "Some of these results are doubtful; see the notes after them.", "values": {"filled_shells": {"Au 5d": {"electrons_per_atom": 9.8, "centre_eV": -4.35, "lower_mark_eV": -6.3, "upper_mark_eV": -2.5}, "Sb 5s": {"electrons_per_atom": 1.9, "centre_eV": -9.31, "lower_mark_eV": -11.5, "upper_mark_eV": -1.9}, "Sb 5p": {"electrons_per_atom": 3.4, "centre_eV": -4.26, "lower_mark_eV": -7.4, "upper_mark_eV": -0.6}}, "states_at_the_fermi_level_per_eV_per_atom": 0.28, "mean_states_per_eV_per_atom_in_ranges_from_the_fermi_level": {"−1.5 to 0 eV": 0.34, "−0.3 to 0 eV": 0.3, "0 to 0.3 eV": 0.27, "0 to 1.5 eV": 0.29}, "shares_at_the_fermi_level_percent": {"Au 5d": 26, "Sb 5p": 22, "Sb 5s": 2, "the rest": 50}, "states_at_the_fermi_level_per_eV_per_atom_of_its_element": {"Au 5d": 0.083, "Sb 5s": 0.046, "Sb 5p": 0.49}}, "structure": {"cell": {"a": 9.374, "b": 3.989, "c": 8.602, "beta": 112.79}, "sites": [["Au", "2a", 0, 0, 0], ["Au", "4i", 0.2395, 0, 0.3654], ["Au", "4i", 0.2584, 0, 0.8814], ["Au", "4i", 0.5102, 0, 0.7615], ["Sb", "2c", 0, 0, 0.5]], "relaxed_in": "r²SCAN", "starting_structure": "a calculated one from the Alexandria database"}, "ground_state": {"method": "r²SCAN", "program": "our DFT code", "energy_above_hull_meV_per_atom": 71, "magnetic_order": "none"}, "notes_on_the_results": {"notes": ["Within 1.5 eV of the Fermi level the density of states, per eV and atom and averaged over about 0.1 eV, is highest (0.37) at −0.40 eV. Within 1.5 eV of the Fermi level it is lowest (0.26) at +0.35 eV.", "The rest of the states lies in shells that aren't named, such as most elements' outer s, or in no orbital, as between the atoms. At the Fermi level it is so large that the named shells are a poor description. Most metals' empty p shells aren't projected on, so their neighbours' counts and shares take in part of that weight."]}, "run_times": {"this_property": ["Our DFT code, r²SCAN single point with density of states (8 atoms, 10×10×10 k-mesh, 19×19×19 k-mesh for the density of states): 95 s on 16 vCPUs (AMD EPYC)."]}}